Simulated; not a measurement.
{"material": "amorphous SiO₂/largely crystalline HfO₂ with an oxide layer of 75% Ho and 25% Ce", "family": "dipole layers between amorphous silica and largely crystalline hafnia", "design": {"dopant": "Ho", "codopant": "Ce", "share": 25}, "added_cations_1e14_per_cm2": {"Ce": 1.81, "Ho": 5.44}, "method": "Learned potentials made this structure. NEP89 quenched the two films, and PET-MAD relaxed them, and then, with every mass set to 25 u, melted the middle of the stack at 5000 K, held it at 3200 K for 4.5 ps, cooled it to 1400 K in 9 ps and then to 100 K, and relaxed it. r²SCAN in our DFT code at 500 eV (PAW, Γ point, dipole correction) then relaxed it for up to 12 steps, towards 0.12 eV/Å. Atoms tagged 0 stayed where the potentials put them, and those tagged 2 moved as one body. The undoped stacks' and crystalline oxides' values were calculated beforehand in our DFT code, with the same PAW files. A threshold shift is the vacuum step of a blank, which is the same stack with a layer of HfO₂, less this stack's. The learned potential is poor for open 4f shells, so it melted Y in place of Ho, and only the DFT relaxation tells the two apart. There Ho is trivalent, with its 4f electrons held in the core, so their levels are left out of the gap.", "check_against_measurements": "This method missed its check: for six elements, differences between mean shifts were 0.32 V off, where 0.25 was allowed and predicting no change gives 0.44. That supports a large change's direction, and not its size. The other quantities are unchecked. No measured shift was compared for Ce. No measured shift was compared for Ho.", "limits": "There is no silicon channel, gate metal or fixed charge, and the layer was put at the interface by hand. The potentials have no explicit long-range electrostatics. PET-MAD's energies favour large dipoles more than r²SCAN's do, so it probably exaggerates differences between layers. The slab's free faces can set its gap. The melt's height is fixed by an assumed volume for each oxide, which the added thickness mostly repeats.", "note": "This is one small glass. Its step scatters from glass to glass by 0.6 to 1.2 V, depending on the layer, so only the mean of many is a prediction. A state's shares are as our DFT code divides it among the atoms, and another division would give other shares.", "caution": "Some of these results are doubtful; see the notes after them.", "zero_of_the_shifts": "The blank only adds HfO₂ to HfO₂, which should shift nothing, yet its vacuum step lies 0.26 ± 0.05 V from that of the stack with no layer, for an unknown cause. So the zero of these shifts is unsure by about that much, and those from the blank were mostly more negative than the measured ones.", "threshold_shift_of_all_cells_V": {"mean": -0.411, "standard_error": 0.067, "cells": 126, "mean_from_the_stack_with_no_layer": -0.133}, "r2SCAN": {"vacuum_step_hafnia_less_silica_eV": 1.01, "slab_gap_eV": 1.917, "highest_filled_state_shares": {"O": 0.93, "Si": 0.0, "Hf": 0.04, "Ce": 0.02, "Ho": 0.0}, "lowest_empty_state_shares": {"O": 0.04, "Si": 0.0, "Hf": 0.0, "Ce": 0.96, "Ho": 0.0}, "threshold_shift_V": -2.654, "largest_force_left_eV_per_angstrom": 0.079, "dopants": {"Ce": {"effective_coordination_number": 5.51, "oxygen_bond_angstrom": 2.235, "share_of_its_oxygens_on_Si": 0.1, "share_of_its_oxygens_on_Hf": 0.7}, "Ho": {"effective_coordination_number": 4.63, "oxygen_bond_angstrom": 2.202, "share_of_its_oxygens_on_Si": 0.29, "share_of_its_oxygens_on_Hf": 0.62}}, "Si_O_Si_bridges": 45, "oxygens_on_one_Si": 6, "O_O_bonds": 0}, "structure_from_the_learned_potentials": {"cell_angstrom": [10.5, 10.5, 29.0], "elements": "O O O O O O Si Si Si O O O Si O Si Si Si Si O O O O O Si O O O Si O O Si O O O Si O O O Si O O Si O O O O O Si Si O Si O O O O O Si O O Si O Si O Si Si Si O O Si O O O O Hf Hf O Hf Hf O O Hf O O O Hf O O O O O O O Hf O Hf O O O O O Hf Hf O O O Hf Hf Hf O Hf O Hf O O O Hf O Hf O O O O O Hf O O O O O Hf O O Hf O Hf O O O Hf O O Hf Hf O O O Ce Ho Ho O Ho O O Ce O O O O O Ho Ho O Ho O O", "tags": "110011000000110100011000011101011011011011000001000010111000010101010111122221121222212121222121212221222112111121121212212111122212111111112212111111111111111111111", "positions_angstrom": [[0.731, 5.358, 11.692], [3.111, 5.612, 10.467], [2.245, 6.961, 5.8], [9.739, 0.756, 5.013], [10.328, 1.006, 10.353], [6.352, 10.308, 10.219], [4.377, 3.445, 6.581], [8.325, 4.834, 6.361], [2.793, 5.748, 6.728], [3.972, 4.904, 5.949], [1.731, 2.239, 8.651], [9.006, 8.667, 5.341], [4.095, 0.072, 12.853], [3.05, 9.814, 11.762], [6.05, 4.673, 8.589], [6.828, 0.602, 11.638], [5.438, 9.182, 6.417], [8.047, 7.608, 6.138], [8.058, 1.578, 6.784], [1.798, 2.339, 11.319], [3.842, 8.113, 10.017], [2.16, 9.079, 7.55], [0.265, 2.458, 6.59], [9.608, 6.411, 8.372], [4.755, 3.789, 8.141], [6.87, 4.061, 9.816], [2.796, 6.75, 12.847], [9.728, 10.114, 11.017], [3.973, 8.956, 5.742], [8.649, 4.273, 11.723], [6.451, 1.424, 6.662], [6.863, 2.193, 11.56], [3.031, 4.202, 12.635], [10.213, 9.863, 7.22], [9.92, 4.803, 10.889], [10.437, 3.614, 9.914], [1.187, 9.284, 5.143], [5.541, 6.165, 9.215], [2.548, 2.642, 12.724], [9.506, 5.06, 7.474], [9.346, 6.046, 9.91], [2.368, 5.508, 11.936], [5.422, 9.258, 8.06], [1.712, 4.614, 7.2], [3.032, 2.526, 6.467], [6.487, 8.022, 6.011], [5.645, 2.652, 5.949], [3.944, 6.578, 9.506], [9.346, 2.083, 5.924], [3.34, 6.514, 8.04], [2.411, 8.58, 6.014], [6.914, 4.845, 7.208], [5.719, 10.452, 12.638], [8.411, 7.38, 7.747], [9.248, 9.183, 9.767], [10.497, 9.362, 12.22], [0.82, 2.253, 10.049], [0.404, 7.352, 8.143], [8.251, 6.157, 5.424], [1.647, 2.975, 7.222], [6.047, 0.08, 5.858], [2.918, 9.466, 10.174], [5.942, 1.275, 8.194], [7.055, 3.851, 11.471], [10.173, 9.781, 5.599], [5.295, 0.08, 9.014], [8.738, 3.546, 5.44], [3.769, 0.187, 9.469], [0.667, 8.96, 8.164], [6.083, 4.633, 12.427], [1.36, 9.352, 9.702], [3.865, 1.664, 12.743], [10.352, 7.372, 14.302], [2.045, 4.408, 22.455], [9.042, 4.402, 22.461], [0.293, 0.266, 22.163], [0.298, 6.991, 23.556], [7.438, 8.001, 19.875], [5.529, 9.061, 20.117], [7.296, 5.517, 22.176], [9.104, 0.258, 18.71], [7.296, 0.268, 22.17], [5.548, 5.848, 23.987], [0.278, 2.988, 21.972], [3.794, 1.738, 23.556], [5.446, 9.876, 16.797], [2.043, 0.598, 23.973], [4.032, 6.376, 18.77], [5.542, 3.036, 23.94], [1.992, 1.642, 19.983], [2.053, 8.291, 23.919], [3.812, 8.24, 21.968], [0.289, 1.74, 23.555], [0.137, 9.344, 18.139], [3.803, 6.993, 23.555], [0.1, 4.162, 18.367], [9.049, 8.289, 23.933], [9.068, 1.612, 20.193], [2.049, 5.852, 23.979], [2.037, 3.038, 23.922], [5.548, 9.653, 22.451], [0.33, 8.043, 19.776], [9.045, 0.593, 23.981], [3.798, 0.268, 22.161], [5.553, 8.29, 23.931], [7.353, 2.852, 19.842], [3.648, 9.112, 16.136], [5.548, 4.402, 22.464], [7.563, 9.289, 18.356], [3.92, 2.494, 19.941], [2.027, 4.106, 20.317], [5.834, 0.102, 18.635], [5.54, 0.593, 23.979], [5.767, 1.538, 20.192], [0.448, 6.796, 18.047], [7.292, 1.739, 23.563], [7.41, 1.344, 18.259], [9.044, 9.652, 22.454], [1.692, 8.564, 15.693], [9.051, 5.846, 23.985], [3.802, 2.989, 21.974], [9.117, 6.852, 19.917], [3.8, 5.515, 22.171], [1.963, 0.234, 18.448], [2.664, 0.772, 16.609], [5.572, 4.07, 20.218], [7.512, 4.084, 18.195], [9.036, 3.036, 23.939], [7.29, 2.986, 21.978], [2.046, 9.657, 22.447], [9.113, 9.406, 20.33], [0.295, 5.514, 22.17], [3.568, 8.008, 19.815], [3.062, 8.89, 18.088], [0.272, 2.794, 19.857], [8.99, 4.166, 20.363], [3.77, 3.487, 18.189], [1.836, 2.452, 14.124], [10.273, 7.898, 16.264], [1.934, 6.879, 20.168], [0.292, 8.239, 21.97], [7.301, 6.993, 23.562], [9.02, 5.435, 18.425], [7.302, 8.238, 21.973], [6.773, 6.721, 18.535], [1.955, 9.433, 20.288], [3.11, 2.89, 15.945], [6.889, 7.986, 16.472], [1.591, 8.467, 13.506], [6.957, 7.043, 14.504], [8.5, 8.198, 13.503], [0.213, 1.398, 18.244], [7.436, 7.628, 11.73], [2.074, 5.296, 18.434], [4.911, 4.345, 15.736], [8.736, 9.036, 15.676], [8.771, 6.563, 16.789], [3.602, 9.79, 14.151], [4.642, 7.435, 15.817], [5.225, 5.843, 14.151], [7.323, 8.123, 9.87], [2.051, 4.516, 16.402], [5.496, 4.945, 17.923], [8.307, 0.007, 11.887], [3.945, 0.745, 18.834]]}, "structure_after_r2SCAN": {"cell_angstrom": [10.5, 10.5, 29.0], "elements": "O O O O O O Si Si Si O O O Si O Si Si Si Si O O O O O Si O O O Si O O Si O O O Si O O O Si O O Si O O O O O Si Si O Si O O O O O Si O O Si O Si O Si Si Si O O Si O O O O Hf Hf O Hf Hf O O Hf O O O Hf O O O O O O O Hf O Hf O O O O O Hf Hf O O O Hf Hf Hf O Hf O Hf O O O Hf O Hf O O O O O Hf O O O O O Hf O O Hf O Hf O O O Hf O O Hf Hf O O O Ce Ho Ho O Ho O O Ce O O O O O Ho Ho O Ho O O", "tags": "110011000000110100011000011101011011011011000001000010111000010101010111122221121222212121222121212221222112111121121212212111122212111111112212111111111111111111111", "positions_angstrom": [[0.706, 5.33, 11.656], [3.104, 5.609, 10.46], [2.245, 6.961, 5.8], [9.739, 0.756, 5.013], [10.267, 1.007, 10.274], [6.29, 10.314, 10.224], [4.377, 3.445, 6.581], [8.325, 4.834, 6.361], [2.793, 5.748, 6.728], [3.972, 4.904, 5.949], [1.731, 2.239, 8.651], [9.006, 8.667, 5.341], [4.037, 0.078, 12.82], [3.031, 9.826, 11.708], [6.05, 4.673, 8.589], [6.776, 0.611, 11.643], [5.438, 9.182, 6.417], [8.047, 7.608, 6.138], [8.058, 1.578, 6.784], [1.748, 2.323, 11.276], [3.835, 8.117, 9.987], [2.16, 9.079, 7.55], [0.265, 2.458, 6.59], [9.608, 6.411, 8.372], [4.755, 3.789, 8.141], [6.877, 4.041, 9.792], [2.725, 6.756, 12.814], [9.675, 10.126, 10.974], [3.973, 8.956, 5.742], [8.621, 4.252, 11.707], [6.451, 1.424, 6.662], [6.813, 2.201, 11.558], [2.975, 4.182, 12.613], [10.213, 9.863, 7.22], [9.888, 4.783, 10.87], [10.396, 3.609, 9.868], [1.187, 9.284, 5.143], [5.537, 6.161, 9.202], [2.499, 2.617, 12.678], [9.506, 5.06, 7.474], [9.345, 6.039, 9.901], [2.332, 5.496, 11.919], [5.422, 9.258, 8.06], [1.712, 4.614, 7.2], [3.032, 2.526, 6.467], [6.487, 8.022, 6.011], [5.645, 2.652, 5.949], [3.944, 6.574, 9.509], [9.346, 2.083, 5.924], [3.34, 6.514, 8.04], [2.411, 8.58, 6.014], [6.914, 4.845, 7.208], [5.673, 10.453, 12.644], [8.411, 7.38, 7.747], [9.214, 9.196, 9.712], [10.462, 9.394, 12.155], [0.774, 2.248, 10.018], [0.404, 7.352, 8.143], [8.251, 6.157, 5.424], [1.647, 2.975, 7.222], [6.047, 0.08, 5.858], [2.904, 9.464, 10.141], [5.942, 1.275, 8.194], [7.019, 3.856, 11.46], [10.173, 9.781, 5.599], [5.265, 0.088, 9.005], [8.738, 3.546, 5.44], [3.727, 0.189, 9.403], [0.667, 8.96, 8.164], [6.026, 4.662, 12.365], [1.345, 9.347, 9.682], [3.841, 1.672, 12.656], [10.212, 7.396, 14.19], [1.841, 4.401, 22.303], [8.838, 4.395, 22.31], [0.09, 0.26, 22.012], [0.095, 6.985, 23.405], [7.251, 8.012, 19.73], [5.332, 9.067, 19.969], [7.092, 5.51, 22.025], [8.901, 0.275, 18.562], [7.092, 0.261, 22.019], [5.344, 5.841, 23.836], [0.074, 2.982, 21.821], [3.591, 1.732, 23.404], [5.289, 9.882, 16.659], [1.84, 0.592, 23.822], [3.863, 6.402, 18.642], [5.338, 3.029, 23.789], [1.799, 1.644, 19.836], [1.85, 8.285, 23.768], [3.608, 8.234, 21.816], [0.086, 1.733, 23.404], [-0.062, 9.345, 17.976], [3.599, 6.987, 23.404], [-0.086, 4.18, 18.213], [8.845, 8.282, 23.782], [8.869, 1.617, 20.041], [1.845, 5.845, 23.828], [1.833, 3.031, 23.771], [5.345, 9.646, 22.3], [0.136, 8.042, 19.644], [8.841, 0.587, 23.829], [3.594, 0.261, 22.01], [5.349, 8.283, 23.779], [7.157, 2.853, 19.694], [3.508, 9.098, 16.06], [5.344, 4.396, 22.312], [7.37, 9.298, 18.212], [3.719, 2.511, 19.8], [1.83, 4.101, 20.158], [5.632, 0.116, 18.514], [5.336, 0.586, 23.827], [5.57, 1.543, 20.055], [0.274, 6.815, 17.905], [7.089, 1.733, 23.412], [7.208, 1.355, 18.112], [8.84, 9.646, 22.302], [1.55, 8.541, 15.585], [8.848, 5.839, 23.833], [3.599, 2.982, 21.823], [8.922, 6.858, 19.756], [3.596, 5.509, 22.02], [1.765, 0.241, 18.32], [2.475, 0.736, 16.476], [5.37, 4.079, 20.048], [7.318, 4.101, 18.051], [8.832, 3.03, 23.787], [7.087, 2.98, 21.826], [1.843, 9.651, 22.296], [8.919, 9.407, 20.172], [0.091, 5.507, 22.019], [3.375, 8.005, 19.697], [2.891, 8.898, 17.971], [0.078, 2.805, 19.706], [8.797, 4.172, 20.199], [3.579, 3.522, 18.048], [1.765, 2.363, 14.041], [10.115, 7.936, 16.186], [1.739, 6.878, 20.022], [0.089, 8.232, 21.819], [7.097, 6.987, 23.411], [8.827, 5.433, 18.28], [7.098, 8.231, 21.821], [6.586, 6.747, 18.366], [1.75, 9.435, 20.13], [3.0, 2.874, 15.883], [6.735, 8.004, 16.368], [1.469, 8.438, 13.455], [6.827, 7.063, 14.392], [8.372, 8.199, 13.462], [0.019, 1.406, 18.098], [7.384, 7.669, 11.624], [1.9, 5.319, 18.29], [4.824, 4.386, 15.664], [8.565, 9.058, 15.551], [8.601, 6.601, 16.65], [3.484, 9.821, 14.094], [4.514, 7.429, 15.694], [5.109, 5.855, 14.117], [7.287, 8.186, 9.795], [1.914, 4.503, 16.228], [5.318, 4.972, 17.835], [8.259, 0.017, 11.839], [3.756, 0.795, 18.654]]}, "notes_on_the_results": {"known_limit": "Where our DFT code holds a lanthanide's 4f shell in the core, it uses pslibrary's PAW files with an added f projector. That projector was set by agreement with VASP, so a repeat in VASP isn't wholly independent. "}, "run_times": ["melt and quench of 2 cells with the learned potential PET-MAD, 64 runs (165 atoms): 2,097 to 5,542 s each on 4 vCPUs (AMD EPYC, Intel Xeon).", "r²SCAN relaxation in our DFT code, 128 runs (165 atoms): 341 to 6,477 s each on 16 vCPUs (AMD EPYC, Intel Xeon).", "HSE06 single point in our DFT code, 4 runs (165 atoms): 601 to 777 s each on 16 vCPUs (AMD EPYC)."]}